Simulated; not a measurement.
{"formula": "C19H15N2P", "space_group": "P-1", "property": "electric field gradients and quadrupole couplings", "method": {"name": "r²SCAN+rVV10", "program": "dft", "known_error": "In our tests on 74 crystals, 83 quadrupole couplings of various elements lay typically 10% from the measured ones, and within 25% four times in five, though small ones can be far off."}, "notes": ["The gradients are for atoms at rest. Vzz is the tensor's principal value of largest size. A coupling is the size of eQVzz/h, for the isotope's tabulated quadrupole moment Q (Stone, IAEA, INDC(NDS)-0833, 2021). A site's number counts its element's sites in the structure's order.", "Our tests had no ²H, and no ¹⁴N in a molecule. Where water or a CH₃, NH₃ or NH₄ group turns, a measured coupling is an average, and can be far smaller.", "The remaining notes are on the crystal's structure and ground state.", "In a crystal of molecules, the gap in r²SCAN+rVV10 was typically 35 to 45% narrower than by G₀W₀ in our tests."], "caution": "Some of these results are doubtful; see the notes after them.", "structure": {"cell": {"a": 8.323, "b": 9.417, "c": 10.979, "alpha": 94.49, "beta": 111.46, "gamma": 107.1}, "sites": [["C", "2i", -0.0031, 0.2767, 0.4495], ["C", "2i", 0.0299, 0.181, 0.6494], ["C", "2i", 0.0422, 0.4683, 0.1624], ["C", "2i", 0.0641, 0.8373, 0.487], ["C", "2i", 0.0733, 0.8009, 0.9262], ["C", "2i", 0.1019, 0.6627, 0.9199], ["C", "2i", 0.0984, 0.1911, 0.1493], ["C", "2i", 0.1481, 0.4062, 0.5204], ["C", "2i", 0.1841, 0.3119, 0.7226], ["C", "2i", 0.2126, 0.4601, 0.2382], ["C", "2i", 0.2432, 0.322, 0.232], ["C", "2i", 0.2474, 0.4275, 0.6585], ["C", "2i", 0.2797, 0.3261, 0.8615], ["C", "2i", 0.3924, 0.0271, 0.3425], ["C", "2i", 0.3898, 0.8802, 0.3125], ["C", "2i", 0.4509, 0.0396, 0.8282], ["C", "2i", 0.4519, 0.8933, 0.8002], ["C", "2i", 0.4704, 0.1414, 0.2861], ["C", "2i", 0.4698, 0.8471, 0.2279], ["H", "2i", 0.0118, 0.9053, 0.2977], ["H", "2i", 0.022, 0.5768, 0.1665], ["H", "2i", 0.0754, 0.7351, 0.6574], ["H", "2i", 0.1197, 0.0831, 0.1418], ["H", "2i", 0.1848, 0.9028, 0.9916], ["H", "2i", 0.1823, 0.9385, 0.5442], ["H", "2i", 0.1911, 0.4936, 0.4692], ["H", "2i", 0.235, 0.6563, 0.9796], ["H", "2i", 0.3244, 0.5614, 0.3043], ["H", "2i", 0.3285, 0.7935, 0.3577], ["H", "2i", 0.3359, 0.0543, 0.4124], ["H", "2i", 0.3894, 0.0659, 0.8946], ["H", "2i", 0.3905, 0.8055, 0.8445], ["H", "2i", 0.4606, 0.5668, 0.8314], ["H", "2i", 0.47, 0.7332, 0.2054], ["P", "2i", 0.4738, 0.3297, 0.3411], ["N", "2i", 0.3619, 0.3378, 0.975], ["N", "2i", 0.4003, 0.5549, 0.7301]], "relaxed_in": "r²SCAN+rVV10", "starting_structure": "a measured one from the Crystallography Open Database"}, "values": {"sites": {"C1": {"Vzz_1e21_V_per_m2": 3.6, "asymmetry": 0.02}, "C2": {"Vzz_1e21_V_per_m2": 2.91, "asymmetry": 0.38}, "C3": {"Vzz_1e21_V_per_m2": 3.06, "asymmetry": 0.11}, "C4": {"Vzz_1e21_V_per_m2": 2.35, "asymmetry": 0.08}, "C5": {"Vzz_1e21_V_per_m2": 2.99, "asymmetry": 0.13}, "C6": {"Vzz_1e21_V_per_m2": 3.04, "asymmetry": 0.11}, "C7": {"Vzz_1e21_V_per_m2": 2.83, "asymmetry": 0.09}, "C8": {"Vzz_1e21_V_per_m2": 2.15, "asymmetry": 0.37}, "C9": {"Vzz_1e21_V_per_m2": 1.38, "asymmetry": 0.87}, "C10": {"Vzz_1e21_V_per_m2": 2.75, "asymmetry": 0.15}, "C11": {"Vzz_1e21_V_per_m2": 2.5, "asymmetry": 0.45}, "C12": {"Vzz_1e21_V_per_m2": -2.78, "asymmetry": 0.72}, "C13": {"Vzz_1e21_V_per_m2": -3.76, "asymmetry": 0.04}, "C14": {"Vzz_1e21_V_per_m2": 2.85, "asymmetry": 0.12}, "C15": {"Vzz_1e21_V_per_m2": 2.99, "asymmetry": 0.14}, "C16": {"Vzz_1e21_V_per_m2": 3.04, "asymmetry": 0.08}, "C17": {"Vzz_1e21_V_per_m2": 2.99, "asymmetry": 0.08}, "C18": {"Vzz_1e21_V_per_m2": 2.63, "asymmetry": 0.28}, "C19": {"Vzz_1e21_V_per_m2": 3.04, "asymmetry": 0.12}, "H1": {"Vzz_1e21_V_per_m2": 2.87, "asymmetry": 0.07, "isotope": "2H", "quadrupole_coupling_size_MHz": 0.198, "highest_NQR_line_MHz": 0.152}, "H2": {"Vzz_1e21_V_per_m2": 2.89, "asymmetry": 0.06, "isotope": "2H", "quadrupole_coupling_size_MHz": 0.2, "highest_NQR_line_MHz": 0.153}, "H3": {"Vzz_1e21_V_per_m2": 2.85, "asymmetry": 0.05, "isotope": "2H", "quadrupole_coupling_size_MHz": 0.197, "highest_NQR_line_MHz": 0.15}, "H4": {"Vzz_1e21_V_per_m2": 2.86, "asymmetry": 0.06, "isotope": "2H", "quadrupole_coupling_size_MHz": 0.198, "highest_NQR_line_MHz": 0.151}, "H5": {"Vzz_1e21_V_per_m2": 2.85, "asymmetry": 0.06, "isotope": "2H", "quadrupole_coupling_size_MHz": 0.197, "highest_NQR_line_MHz": 0.151}, "H6": {"Vzz_1e21_V_per_m2": 2.89, "asymmetry": 0.08, "isotope": "2H", "quadrupole_coupling_size_MHz": 0.2, "highest_NQR_line_MHz": 0.154}, "H7": {"Vzz_1e21_V_per_m2": 2.89, "asymmetry": 0.08, "isotope": "2H", "quadrupole_coupling_size_MHz": 0.2, "highest_NQR_line_MHz": 0.154}, "H8": {"Vzz_1e21_V_per_m2": 2.88, "asymmetry": 0.05, "isotope": "2H", "quadrupole_coupling_size_MHz": 0.199, "highest_NQR_line_MHz": 0.152}, "H9": {"Vzz_1e21_V_per_m2": 2.84, "asymmetry": 0.07, "isotope": "2H", "quadrupole_coupling_size_MHz": 0.196, "highest_NQR_line_MHz": 0.151}, "H10": {"Vzz_1e21_V_per_m2": 2.86, "asymmetry": 0.06, "isotope": "2H", "quadrupole_coupling_size_MHz": 0.198, "highest_NQR_line_MHz": 0.152}, "H11": {"Vzz_1e21_V_per_m2": 2.84, "asymmetry": 0.07, "isotope": "2H", "quadrupole_coupling_size_MHz": 0.196, "highest_NQR_line_MHz": 0.151}, "H12": {"Vzz_1e21_V_per_m2": 2.86, "asymmetry": 0.05, "isotope": "2H", "quadrupole_coupling_size_MHz": 0.198, "highest_NQR_line_MHz": 0.151}, "H13": {"Vzz_1e21_V_per_m2": 2.86, "asymmetry": 0.06, "isotope": "2H", "quadrupole_coupling_size_MHz": 0.197, "highest_NQR_line_MHz": 0.151}, "H14": {"Vzz_1e21_V_per_m2": 3.18, "asymmetry": 0.19, "isotope": "2H", "quadrupole_coupling_size_MHz": 0.22, "highest_NQR_line_MHz": 0.175}, "H15": {"Vzz_1e21_V_per_m2": 2.9, "asymmetry": 0.06, "isotope": "2H", "quadrupole_coupling_size_MHz": 0.2, "highest_NQR_line_MHz": 0.153}, "P": {"Vzz_1e21_V_per_m2": -14.8, "asymmetry": 0.51}, "N1": {"Vzz_1e21_V_per_m2": -7.45, "asymmetry": 0.29, "Vzz_axis": "towards a neighbouring C", "isotope": "14N", "quadrupole_coupling_size_MHz": 3.68, "highest_NQR_line_MHz": 3.03}, "N2": {"Vzz_1e21_V_per_m2": -8.24, "asymmetry": 0.29, "Vzz_axis": "at 84° to the line to its nearest atom, an H", "isotope": "14N", "quadrupole_coupling_size_MHz": 4.07, "highest_NQR_line_MHz": 3.35}}}, "ground_state": {"method": "r²SCAN+rVV10", "program": "dft", "energy_above_hull_meV_per_atom": 214, "magnetic_order": "none"}, "notes_on_the_results": {"notes": ["By Löwdin's projections, N1's p orbital along the axis of Vzz holds 1.48 electrons, and the two across it 1.13 each on average; N2's p orbital along the axis of Vzz holds 1.69 electrons, and the two across it 1.28 each on average. These counts move charge from anions to cations, so they compare only between sites with like neighbours, and to about 0.03 electron. In our tests such counts followed large changes of a gradient, but not always those of about 10%.", "Where the asymmetry is near 1, Vzz's sign and axis say little.", "The remaining notes are on the crystal's structure and ground state.", "Its volume ends 6% smaller than in the measured structure from which it began. The calculation leaves out thermal and zero-point expansion."]}, "run_times": {"this_property": ["r²SCAN+rVV10 single point with electric field gradients (74 atoms, 60 k-points): 30 s on 16 vCPUs (AMD EPYC).", "r²SCAN+rVV10 single point (74 atoms, 60 k-points): 58 s on 16 vCPUs (Intel Xeon).", "Together these used 23 vCPU-minutes."]}}